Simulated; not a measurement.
{"formula": "PdSe", "space_group": "P4_2/m", "property": "lattice thermal conductivity", "of": {"temperature_K": 600}, "method": {"name": "the phonons' Boltzmann equation with three-phonon, four-phonon and isotope scattering but none by electrons, and wave-like tunnelling between branches, on forces from r²SCAN", "program": "The DFT code, phono3py 4.13 and FourPhonon 1.3, with our own scripts for the force constants", "known_error": "In our test of r²SCAN near 300 K on 44 crystals that are bonded in three dimensions, it lay typically 13% above single crystals' measured values and 50% above polycrystals', and one in ten was off by a factor of 2. None of those was a metal or a magnet, or held hydrogen."}, "notes": ["The conductivity is a mean over directions, for the perfect lattice as it is at 0 K, whether or not that survives to this temperature.", "The force constants were fitted to the forces in 86 randomly displaced supercells, without the long-range forces of Born charges, which need a gap.", "In r²SCAN the crystal has no gap, or one of under 0.1 eV. Heat that electrons carry, which is most of a good metal's, is left out, and so is their scattering of phonons. In our test, InAs, InSb and black phosphorus, whose calculated gaps are under 0.1 eV, came within 13% of their measured conductivities. Cu, TiC and θ-TaN came within 15% of the lattice's part in published calculations that have that scattering, but W was 4 times as high. Al was about 2 to 3.5 times as high as published even without it. TiN, HfN, TaC and NbC, which were checked for their high values, were 4 to 9 times as high as published lattice parts.", "The strongest bonds set the cubic forces' share, which says little of a loosely held atom.", "The carriers' medians are weighted by the heat that each mode carries, and that of the free path needn't be the product of the other two. These medians follow whichever modes still carry the heat, so more scattering can raise them.", "Branches are counted from the lowest at each wavevector.", "The phonons' mesh has 567 wavevectors, and a listed mode's share of the heat is that of all its equivalent wavevectors together. The modes nearest Γ also stand for the longer waves that the mesh misses, so their shares, and those of the lowest frequencies, depend on the mesh. The four-phonon rates are sampled at random, so the lifetime and share of a mode that is scattered mostly that way can be far off.", "Tunnelling between branches is in the conductivity, and is left out of the shares of the heat and of the medians.", "The grains' walls are taken to scatter every phonon. The values by axis within one grain have the bulk crystal's tunnelling.", "An element's sites are numbered in the order in which the structure lists them.", "The heat capacity and the diffusivity too are the vibrations' alone.", "The supercells' electrons are smeared by 0.2 eV, which weakens any anomaly that comes from the Fermi surface.", "Wavevectors q are in the reciprocal axes of the conventional cell."], "caution": "The crystal's structure or ground state is in some doubt; see the notes after the results.", "values": {"conductivity_W_per_m_K": 4.2, "conductivity_by_axis_W_per_m_K": {"a": 4.7, "b": 4.7, "c": 3.4}, "isotopically_pure_conductivity_W_per_m_K": 4.3, "conductivity_in_100_nm_grains_W_per_m_K": 2.7, "conductivity_by_axis_within_one_100_nm_grain_W_per_m_K": {"a": 3.0, "b": 3.0, "c": 2.1}, "frequency_below_which_heat_is_carried_in_100_nm_grains_cm-1": {"50%": 46, "90%": 124}, "percent_of_heat_by_the_lowest_three_branches_in_100_nm_grains": 66, "lattice_thermal_diffusivity_mm2_per_s": 2.1, "isochoric_heat_capacity_MJ_per_m3_K": 2.03, "heat_carriers": {"median_free_path_nm": 55, "median_speed_km_per_s": 2.0, "median_lifetime_ps": 23, "percent_of_heat_capacity_that_carries_half_the_heat": 0.83}, "frequency_below_which_heat_is_carried_cm-1": {"50%": 37, "90%": 99}, "percent_of_heat_by_frequency_cm-1": {"0 to 20": 19, "20 to 40": 39, "40 to 60": 20, "60 to 80": 7, "80 to 100": 5, "100 to 120": 3, "120 to 140": 2, "over 140": 5}, "percent_of_heat_by_branch": {"1": 31, "2": 30, "3": 18, "4": 1, "5": 2, "6": 2, "7 to 48": 17}, "modes_that_carry_the_most_heat": [{"branch": 3, "at": "q = (1/9, 0, 1/7)", "equivalent_wavevectors": 8, "frequency_cm-1": 37, "speed_km_per_s": 4.0, "lifetime_ps": 32, "percent_of_heat": 4.1}, {"branch": 2, "at": "q = (1/9, 0, 0)", "equivalent_wavevectors": 4, "frequency_cm-1": 11, "speed_km_per_s": 2.5, "lifetime_ps": 160, "percent_of_heat": 3.8}, {"branch": 3, "at": "q = (1/9, 0, 0)", "equivalent_wavevectors": 4, "frequency_cm-1": 24, "speed_km_per_s": 4.3, "lifetime_ps": 54, "percent_of_heat": 3.8}, {"branch": 1, "at": "q = (1/9, 0, 1/7)", "equivalent_wavevectors": 8, "frequency_cm-1": 15, "speed_km_per_s": 2.0, "lifetime_ps": 99, "percent_of_heat": 3.2}, {"branch": 3, "at": "q = (1/9, 1/9, 1/7)", "equivalent_wavevectors": 8, "frequency_cm-1": 43, "speed_km_per_s": 4.0, "lifetime_ps": 23, "percent_of_heat": 2.4}, {"branch": 2, "at": "q = (1/9, 0, 1/7)", "equivalent_wavevectors": 8, "frequency_cm-1": 19, "speed_km_per_s": 2.3, "lifetime_ps": 60, "percent_of_heat": 2.4}, {"branch": 1, "at": "q = (1/9, 0, 0)", "equivalent_wavevectors": 4, "frequency_cm-1": 9, "speed_km_per_s": 1.6, "lifetime_ps": 230, "percent_of_heat": 2.4}, {"branch": 3, "at": "q = (0, 0, 1/7)", "equivalent_wavevectors": 2, "frequency_cm-1": 31, "speed_km_per_s": 4.4, "lifetime_ps": 48, "percent_of_heat": 2.4}], "heat_capacity_weighted_anharmonic_linewidth_percent_of_frequency": 1.6, "cubic_forces_at_classical_thermal_displacements_percent_of_harmonic": 24, "four_phonon_percent_of_heat_carrying_phonons_scattering": 20, "tunnelling_percent_of_conductivity": 6}, "structure": {"cell": {"a": 6.789, "c": 6.96}, "sites": [["Pd", "2c", 0, 0.5, 0], ["Pd", "2e", 0, 0, 0.25], ["Pd", "4j", 0.4683, 0.2599, 0], ["Se", "8k", 0.1935, 0.3077, 0.229]], "relaxed_in": "r²SCAN", "starting_structure": "a calculated one from the Materials Project"}, "ground_state": {"method": "r²SCAN", "program": "dft", "energy_above_hull_meV_per_atom": 0, "magnetic_order": "none"}, "notes_on_the_results": {"notes": ["The conductivity would be 33% higher without four-phonon scattering, and unchanged in the relaxation-time approximation.", "Our own correction for the longest sound waves, which phono3py's mesh samples poorly, gives 12% of the conductivity.", "Tunnelling isn't calculated again for the mean values without four-phonon scattering, with one isotope of each element and in grains, but is held at 0.24 W/(m K).", "By the fitted force constants, the lowest optical mode at Γ is 60 cm⁻¹, with 99% of its kinetic energy on Pd (55% on Pd3 and 44% on Pd2); and the lowest mode of the waves that double the cell, at Z, is 30 cm⁻¹, moving the atoms mostly perpendicular to c, with 52% of its kinetic energy on Se and 48% on Pd (22% on Pd3 and 15% on Pd2). Under 40 cm⁻¹ the fit can be off by tens of cm⁻¹, and can hide a weak instability.", "A separate calculation of its harmonic spectrum, by frozen waves, found no imaginary mode at its own wavevectors.", "The remaining notes are on the crystal's structure and ground state.", "The ground state's bands, in r²SCAN, touch or overlap only slightly, and that functional can close a real gap."]}, "run_times": {"this_property": ["Drawing of randomly displaced supercells: 2 s on 4 vCPUs (AMD EPYC).", "r²SCAN single point, 90 runs: from 31 s (48 atoms, 18 k-points) to 2.0 min (80 atoms, 36 k-points) on 16 vCPUs (AMD EPYC), summing to 99 min.", "phono3py and FourPhonon, phonon Boltzmann transport with three-phonon scattering and randomly sampled four-phonon processes, after a fit of force constants to given forces (16 atoms, 567 three-phonon q-points): 3.7 min on 16 vCPUs (AMD EPYC).", "Together these used 27 vCPU-hours."]}}